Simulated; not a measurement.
{"material": "amorphous Al₀.₈Lu₀.₂O₁.₅ on 4H-SiC", "family": "amorphous insulators on GaN and silicon carbide", "design": {"channel": "4H-SiC", "host": "Al", "guest": "Lu", "share": 0.2, "nitrogen": 0}, "what": "one periodic stack of amorphous Al₀.₈Lu₀.₂O₁.₅ and 4H-SiC(0001), with two interfaces", "formula": "Al35Lu9C120H24O78Si120", "method": "Quenched from the melt with the learned potential PET-MAD, and partly relaxed in r²SCAN with the channel's inner planes held. The barriers use this stack's line-up, HSE06 edges for the channel, and dielectric-dependent PBE0 edges for the vibrating glass. The channel is two mirrored halves, whose backs are capped with hydrogen and face each other across a gap.", "check_against_measurements": {"summary": "Barriers for holes were compared with 18 photoemission values from three groups, mostly of simple oxides on GaN. A change of insulator within one group's values was 0.63 eV off, against 1.03 eV for predicting no change, but among the metal oxides alone it was hardly better than predicting no change. Barriers for electrons failed the same check (1.6 eV off, no better than no change), and oxynitrides, the interface's own dipole and the other properties are unchecked.", "properties": {"barrier for holes": {"bar": "missed, with an error in a change of 0.63 eV, where 0.5 was allowed and predicting no change gives 1.03", "least_change_taken_as_resolved": "0.65 eV"}}, "failed": {"barrier for electrons": "an error in a change of 1.63 eV, against a bar of 0.50 and 1.60 for predicting no change"}}, "known_limit": "Against 12 measured cases on GaN and SiC, ten of this method's conduction edges were within about 0.8 eV, as often high as low. MgO's was about 3 eV too low, and that of an oxide of Al and Ti 1.5 eV too high. So a change in the barrier for electrons between insulators was no better than predicting none.", "caveats": ["By our own rule, a cell is partly crystallised if its cations' strongest Bragg peak is over half a perfect crystal's. Glassy ones have 0.15 to 0.4 of it, and some lie between.", "The hybrid's gaps of these glasses can miss those of real films by about 2 eV either way. Silica's is 9.9 eV against a measured 8.9 (Afanas'ev and Stesmans, 2000), and MgO's barriers on GaN are 2.3 eV for holes and 0.1 for electrons, against a measured 1.2 and 2.8 (Supardan and colleagues, 2019)."], "against_photoemission": "This very pair wasn't compared. In the check's Al₂O₃ on 4H-SiC, the insulator's conduction edge over the channel's valence edge is 0.82 eV below one group's measured value, and the barrier for holes is 0.71 eV above one group's measured value. This design may miss by another amount.", "quench_ps": 13.8, "partly_crystallised": false, "strongest_bragg_peak_of_the_cations": 0.228, "barriers_ev": {"electrons": 1.337, "holes": 2.421}, "r2scan_gap_at_one_k_point_ev": 3.0, "largest_force_left_ev_angstrom": 0.044, "structure_from_learned_potential": {"lattice_angstrom": [[9.228, 5.328, 0.0], [-9.228, 5.328, 0.0], [0.0, 0.0, 45.036]], "sites_fractional": [["Si", 0.999, 0.5025, 0.61], ["Si", 0.1685, 0.838, 0.6101], ["Si", 0.0018, 0.0008, 0.6092], ["Si", 0.1583, 0.327, 0.6099], ["Si", 0.3301, 0.6661, 0.6089], ["Si", 0.3322, 0.1723, 0.6064], ["Si", 0.4959, 0.5005, 0.6075], ["Si", 0.6645, 0.8377, 0.608], ["Si", 0.4982, 0.002, 0.6067], ["Si", 0.6579, 0.3324, 0.6095], ["Si", 0.8324, 0.6726, 0.6114], ["Si", 0.8265, 0.167, 0.6074], ["C", 0.1646, 0.6692, 0.5955], ["C", 0.3316, 0.0026, 0.5947], ["C", 0.1632, 0.1666, 0.5937], ["C", 0.3268, 0.4974, 0.5954], ["C", 0.4969, 0.833, 0.5942], ["C", 0.4981, 0.3366, 0.5931], ["C", 0.6655, 0.6699, 0.5956], ["C", 0.8336, 0.0018, 0.5951], ["C", 0.6629, 0.1689, 0.5937], ["C", 0.8305, 0.5023, 0.5974], ["C", 0.9999, 0.8335, 0.5957], ["C", 0.9962, 0.3346, 0.5955], ["Si", 0.1659, 0.6671, 0.5531], ["Si", 0.3326, 0.0, 0.5524], ["Si", 0.1658, 0.1668, 0.5523], ["Si", 0.3317, 0.499, 0.553], ["Si", 0.4994, 0.8328, 0.5524], ["Si", 0.4999, 0.3339, 0.552], ["Si", 0.667, 0.6673, 0.553], ["Si", 0.8337, 0.0002, 0.5527], ["Si", 0.666, 0.1674, 0.5522], ["Si", 0.833, 0.5008, 0.5538], ["Si", 1.0, 0.8329, 0.5532], ["Si", 0.9996, 0.3338, 0.553], ["C", 0.1667, 0.5, 0.5387], ["C", 0.3333, 0.8333, 0.5387], ["C", 0.1667, 1.0, 0.5387], ["C", 0.3333, 0.3333, 0.5387], ["C", 0.5, 0.6667, 0.5387], ["C", 0.5, 0.1667, 0.5387], ["C", 0.6667, 0.5, 0.5387], ["C", 0.8333, 0.8333, 0.5387], ["C", 0.6667, 1.0, 0.5387], ["C", 0.8333, 0.3333, 0.5387], ["C", 0.0, 0.6667, 0.5387], ["C", 0.0, 0.1667, 0.5387], ["Si", 0.1667, 0.5, 0.4967], ["Si", 0.3333, 0.8333, 0.4967], ["Si", 0.1667, 1.0, 0.4967], ["Si", 0.3333, 0.3333, 0.4967], ["Si", 0.5, 0.6667, 0.4967], ["Si", 0.5, 0.1667, 0.4967], ["Si", 0.6667, 0.5, 0.4967], ["Si", 0.8333, 0.8333, 0.4967], ["Si", 0.6667, 1.0, 0.4967], ["Si", 0.8333, 0.3333, 0.4967], ["Si", 0.0, 0.6667, 0.4967], ["Si", 0.0, 0.1667, 0.4967], ["C", 0.1667, 0.6667, 0.4827], ["C", 0.3333, 0.0, 0.4827], ["C", 0.1667, 0.1667, 0.4827], ["C", 0.3333, 0.5, 0.4827], ["C", 0.5, 0.8333, 0.4827], ["C", 0.5, 0.3333, 0.4827], ["C", 0.6667, 0.6667, 0.4827], ["C", 0.8333, 0.0, 0.4827], ["C", 0.6667, 0.1667, 0.4827], ["C", 0.8333, 0.5, 0.4827], ["C", 0.0, 0.8333, 0.4827], ["C", 0.0, 0.3333, 0.4827], ["Si", 0.1667, 0.6667, 0.4408], ["Si", 0.3333, 0.0, 0.4408], ["Si", 0.1667, 0.1667, 0.4408], ["Si", 0.3333, 0.5, 0.4408], ["Si", 0.5, 0.8333, 0.4408], ["Si", 0.5, 0.3333, 0.4408], ["Si", 0.6667, 0.6667, 0.4408], ["Si", 0.8333, 0.0, 0.4408], ["Si", 0.6667, 0.1667, 0.4408], ["Si", 0.8333, 0.5, 0.4408], ["Si", 0.0, 0.8333, 0.4408], ["Si", 0.0, 0.3333, 0.4408], ["C", 1.0, 0.5, 0.4269], ["C", 0.1667, 0.8333, 0.4269], ["C", 0.0, 0.0, 0.4269], ["C", 0.1667, 0.3333, 0.4269], ["C", 0.3333, 0.6667, 0.4269], ["C", 0.3333, 0.1667, 0.4269], ["C", 0.5, 0.5, 0.4269], ["C", 0.6667, 0.8333, 0.4269], ["C", 0.5, 1.0, 0.4269], ["C", 0.6667, 0.3333, 0.4269], ["C", 0.8333, 0.6667, 0.4269], ["C", 0.8333, 0.1667, 0.4269], ["Si", 1.0, 0.5, 0.3849], ["Si", 0.1667, 0.8333, 0.3849], ["Si", 0.0, 0.0, 0.3849], ["Si", 0.1667, 0.3333, 0.3849], ["Si", 0.3333, 0.6667, 0.3849], ["Si", 0.3333, 0.1667, 0.3849], ["Si", 0.5, 0.5, 0.3849], ["Si", 0.6667, 0.8333, 0.3849], ["Si", 0.5, 1.0, 0.3849], ["Si", 0.6667, 0.3333, 0.3849], ["Si", 0.8333, 0.6667, 0.3849], ["Si", 0.8333, 0.1667, 0.3849], ["C", 0.1667, 0.6667, 0.3709], ["C", 0.3333, 0.0, 0.3709], ["C", 0.1667, 0.1667, 0.3709], ["C", 0.3333, 0.5, 0.3709], ["C", 0.5, 0.8333, 0.3709], ["C", 0.5, 0.3333, 0.3709], ["C", 0.6667, 0.6667, 0.3709], ["C", 0.8333, 0.0, 0.3709], ["C", 0.6667, 0.1667, 0.3709], ["C", 0.8333, 0.5, 0.3709], ["C", 0.0, 0.8333, 0.3709], ["C", 0.0, 0.3333, 0.3709], ["H", 0.1667, 0.6667, 0.3471], ["H", 0.3333, 0.0, 0.3471], ["H", 0.1667, 0.1667, 0.3471], ["H", 0.3333, 0.5, 0.3471], ["H", 0.5, 0.8333, 0.3471], ["H", 0.5, 0.3333, 0.3471], ["H", 0.6667, 0.6667, 0.3471], ["H", 0.8333, 0.0, 0.3471], ["H", 0.6667, 0.1667, 0.3471], ["H", 0.8333, 0.5, 0.3471], ["H", 0.0, 0.8333, 0.3471], ["H", 0.0, 0.3333, 0.3471], ["Si", 0.0087, 0.5111, 0.999], ["Si", 0.1737, 0.8401, 0.9999], ["Si", 0.0088, 0.0059, 0.9985], ["Si", 0.1705, 0.338, 0.9996], ["Si", 0.344, 0.6739, 0.0012], ["Si", 0.3406, 0.1746, 0.0005], ["Si", 0.5064, 0.5081, 0.9987], ["Si", 0.6743, 0.8402, 0.0024], ["Si", 0.504, 0.0046, 0.0008], ["Si", 0.6749, 0.3368, 0.9981], ["Si", 0.8378, 0.6689, 0.9984], ["Si", 0.835, 0.1692, 0.9993], ["C", 0.1749, 0.6728, 0.0133], ["C", 0.3377, 0.0053, 0.0144], ["C", 0.1716, 0.1727, 0.014], ["C", 0.3387, 0.5041, 0.0136], ["C", 0.5054, 0.838, 0.0153], ["C", 0.5087, 0.3418, 0.0123], ["C", 0.6722, 0.6702, 0.0134], ["C", 0.8423, 0.0063, 0.0138], ["C", 0.6706, 0.1713, 0.0142], ["C", 0.8399, 0.5042, 0.0129], ["C", 0.0037, 0.8361, 0.013], ["C", 0.0032, 0.3399, 0.0123], ["Si", 0.1678, 0.6676, 0.0559], ["Si", 0.3337, 0.0009, 0.056], ["Si", 0.167, 0.1674, 0.0557], ["Si", 0.3345, 0.5004, 0.0558], ["Si", 0.5005, 0.8341, 0.0566], ["Si", 0.5018, 0.335, 0.0552], ["Si", 0.6677, 0.6667, 0.0557], ["Si", 0.8355, 0.0014, 0.0558], ["Si", 0.6673, 0.1678, 0.0558], ["Si", 0.8346, 0.5004, 0.0553], ["Si", 0.0003, 0.8339, 0.0553], ["Si", 0.0, 0.3345, 0.0553], ["C", 0.1667, 0.5, 0.0698], ["C", 0.3333, 0.8333, 0.0698], ["C", 0.1667, 1.0, 0.0698], ["C", 0.3333, 0.3333, 0.0698], ["C", 0.5, 0.6667, 0.0698], ["C", 0.5, 0.1667, 0.0698], ["C", 0.6667, 0.5, 0.0698], ["C", 0.8333, 0.8333, 0.0698], ["C", 0.6667, 1.0, 0.0698], ["C", 0.8333, 0.3333, 0.0698], ["C", 0.0, 0.6667, 0.0698], ["C", 0.0, 0.1667, 0.0698], ["Si", 0.1667, 0.5, 0.1118], ["Si", 0.3333, 0.8333, 0.1118], ["Si", 0.1667, 1.0, 0.1118], ["Si", 0.3333, 0.3333, 0.1118], ["Si", 0.5, 0.6667, 0.1118], ["Si", 0.5, 0.1667, 0.1118], ["Si", 0.6667, 0.5, 0.1118], ["Si", 0.8333, 0.8333, 0.1118], ["Si", 0.6667, 1.0, 0.1118], ["Si", 0.8333, 0.3333, 0.1118], ["Si", 0.0, 0.6667, 0.1118], ["Si", 0.0, 0.1667, 0.1118], ["C", 0.1667, 0.6667, 0.1258], ["C", 0.3333, 0.0, 0.1258], ["C", 0.1667, 0.1667, 0.1258], ["C", 0.3333, 0.5, 0.1258], ["C", 0.5, 0.8333, 0.1258], ["C", 0.5, 0.3333, 0.1258], ["C", 0.6667, 0.6667, 0.1258], ["C", 0.8333, 0.0, 0.1258], ["C", 0.6667, 0.1667, 0.1258], ["C", 0.8333, 0.5, 0.1258], ["C", 0.0, 0.8333, 0.1258], ["C", 0.0, 0.3333, 0.1258], ["Si", 0.1667, 0.6667, 0.1677], ["Si", 0.3333, 0.0, 0.1677], ["Si", 0.1667, 0.1667, 0.1677], ["Si", 0.3333, 0.5, 0.1677], ["Si", 0.5, 0.8333, 0.1677], ["Si", 0.5, 0.3333, 0.1677], ["Si", 0.6667, 0.6667, 0.1677], ["Si", 0.8333, 0.0, 0.1677], ["Si", 0.6667, 0.1667, 0.1677], ["Si", 0.8333, 0.5, 0.1677], ["Si", 0.0, 0.8333, 0.1677], ["Si", 0.0, 0.3333, 0.1677], ["C", 1.0, 0.5, 0.1816], ["C", 0.1667, 0.8333, 0.1816], ["C", 0.0, 0.0, 0.1816], ["C", 0.1667, 0.3333, 0.1816], ["C", 0.3333, 0.6667, 0.1816], ["C", 0.3333, 0.1667, 0.1816], ["C", 0.5, 0.5, 0.1816], ["C", 0.6667, 0.8333, 0.1816], ["C", 0.5, 1.0, 0.1816], ["C", 0.6667, 0.3333, 0.1816], ["C", 0.8333, 0.6667, 0.1816], ["C", 0.8333, 0.1667, 0.1816], ["Si", 1.0, 0.5, 0.2236], ["Si", 0.1667, 0.8333, 0.2236], ["Si", 0.0, 0.0, 0.2236], ["Si", 0.1667, 0.3333, 0.2236], ["Si", 0.3333, 0.6667, 0.2236], ["Si", 0.3333, 0.1667, 0.2236], ["Si", 0.5, 0.5, 0.2236], ["Si", 0.6667, 0.8333, 0.2236], ["Si", 0.5, 1.0, 0.2236], ["Si", 0.6667, 0.3333, 0.2236], ["Si", 0.8333, 0.6667, 0.2236], ["Si", 0.8333, 0.1667, 0.2236], ["C", 0.1667, 0.6667, 0.2376], ["C", 0.3333, 0.0, 0.2376], ["C", 0.1667, 0.1667, 0.2376], ["C", 0.3333, 0.5, 0.2376], ["C", 0.5, 0.8333, 0.2376], ["C", 0.5, 0.3333, 0.2376], ["C", 0.6667, 0.6667, 0.2376], ["C", 0.8333, 0.0, 0.2376], ["C", 0.6667, 0.1667, 0.2376], ["C", 0.8333, 0.5, 0.2376], ["C", 0.0, 0.8333, 0.2376], ["C", 0.0, 0.3333, 0.2376], ["H", 0.1667, 0.6667, 0.2614], ["H", 0.3333, 0.0, 0.2614], ["H", 0.1667, 0.1667, 0.2614], ["H", 0.3333, 0.5, 0.2614], ["H", 0.5, 0.8333, 0.2614], ["H", 0.5, 0.3333, 0.2614], ["H", 0.6667, 0.6667, 0.2614], ["H", 0.8333, 0.0, 0.2614], ["H", 0.6667, 0.1667, 0.2614], ["H", 0.8333, 0.5, 0.2614], ["H", 0.0, 0.8333, 0.2614], ["H", 0.0, 0.3333, 0.2614], ["O", 0.2016, 0.4343, 0.8005], ["O", 0.0129, 0.503, 0.6471], ["Al", 0.9525, 0.1233, 0.8756], ["O", 0.4545, 0.604, 0.9116], ["O", 0.4407, 0.9071, 0.7491], ["Lu", 0.5602, 0.1153, 0.7215], ["Al", 0.067, 0.6081, 0.7365], ["O", 0.0379, 0.5187, 0.8544], ["O", 0.3343, 0.3034, 0.6901], ["O", 0.6249, 0.4803, 0.6908], ["Al", 0.6745, 0.3075, 0.9238], ["O", 0.9482, 0.156, 0.7451], ["O", 0.6359, 0.7224, 0.834], ["O", 0.1373, 0.8302, 0.8639], ["Al", 0.6578, 0.9974, 0.6647], ["Al", 0.3834, 0.6854, 0.885], ["Al", 0.0409, 0.6761, 0.8405], ["Al", 0.7572, 0.4672, 0.7129], ["O", 0.8204, 0.155, 0.9635], ["O", 0.3975, 0.1407, 0.7452], ["O", 0.3241, 0.6641, 0.6451], ["O", 0.5071, 0.5319, 0.9614], ["O", 0.5128, 0.9263, 0.6928], ["O", 0.3368, 0.1709, 0.9645], ["O", 0.7925, 0.0667, 0.6943], ["O", 0.452, 0.5388, 0.7638], ["Al", 0.1922, 0.0131, 0.9497], ["O", 0.8712, 0.6757, 0.8485], ["Al", 0.5354, 0.2631, 0.8332], ["O", 0.8143, 0.7089, 0.7875], ["O", 0.7445, 0.3021, 0.703], ["O", 0.6971, 0.8902, 0.7527], ["Lu", 0.9165, 0.3004, 0.6804], ["O", 0.0949, 0.779, 0.7501], ["Al", 0.4939, 0.3454, 0.6645], ["O", 0.0244, 0.0055, 0.6454], ["Lu", 0.6364, 0.6747, 0.6747], ["O", 0.6901, 0.3412, 0.9621], ["O", 0.6602, 0.8504, 0.6452], ["Lu", 0.3021, 0.4522, 0.7195], ["O", 0.1315, 0.458, 0.695], ["Al", 0.0021, 0.7958, 0.7816], ["O", 0.4809, 0.6661, 0.7082], ["Al", 0.719, 0.6291, 0.8228], ["Al", 0.2023, 0.6149, 0.9399], ["Al", 0.5327, 0.7264, 0.9423], ["O", 0.1025, 0.7479, 0.8059], ["O", 0.6875, 0.248, 0.8403], ["O", 0.1427, 0.4739, 0.9135], ["O", 0.6835, 0.1395, 0.7612], ["Al", 0.3607, 0.2006, 0.8965], ["O", 0.8558, 0.4397, 0.9109], ["O", 0.7999, 0.1562, 0.6436], ["Lu", 0.2986, 0.965, 0.7789], ["Al", 0.2865, 0.152, 0.7166], ["O", 0.8342, 0.6526, 0.9622], ["O", 0.9545, 0.4362, 0.7521], ["O", 0.3561, 0.6775, 0.9632], ["Al", 0.3273, 0.5877, 0.7795], ["O", 0.6426, 0.1354, 0.9123], ["O", 0.9545, 0.2154, 0.9086], ["O", 0.5976, 0.441, 0.8162], ["O", 0.5008, 0.9962, 0.6433], ["Al", 0.8314, 0.9902, 0.7247], ["Lu", 0.0904, 0.1859, 0.781], ["Al", 0.9174, 0.5959, 0.9367], ["Al", 0.1599, 0.456, 0.8379], ["O", 0.2464, 0.7536, 0.6946], ["O", 0.5095, 0.9993, 0.9651], ["O", 0.492, 0.8553, 0.8654], ["O", 0.2549, 0.6187, 0.7447], ["O", 0.835, 0.6978, 0.6479], ["O", 0.6339, 0.9794, 0.8117], ["Lu", 0.4824, 0.342, 0.773], ["Al", 0.1733, 0.1645, 0.664], ["O", 0.6274, 0.3206, 0.6448], ["O", 0.9417, 0.6062, 0.7064], ["O", 0.7791, 0.0732, 0.8622], ["O", 0.6705, 0.4678, 0.7467], ["O", 0.0355, 0.013, 0.9623], ["Lu", 0.6731, 0.6765, 0.75], ["Al", 0.9642, 0.8141, 0.876], ["O", 0.8156, 0.8175, 0.7094], ["O", 0.1142, 0.0517, 0.6982], ["O", 0.3222, 0.5882, 0.8529], ["O", 0.0977, 0.9898, 0.7835], ["Al", 0.1763, 0.5998, 0.6694], ["O", 0.1805, 0.8505, 0.9633], ["Al", 0.121, 0.3039, 0.9274], ["O", 0.4972, 0.4967, 0.644], ["Al", 0.3972, 0.7744, 0.7193], ["O", 0.9741, 0.9765, 0.8785], ["O", 0.2587, 0.0221, 0.9126], ["O", 0.6671, 0.845, 0.9664], ["Al", 0.6285, 0.9994, 0.8864], ["O", 0.0573, 0.297, 0.8589], ["O", 0.273, 0.2943, 0.913], ["Al", 0.3548, 0.9243, 0.6713], ["Al", 0.5317, 0.8013, 0.8295], ["O", 0.2572, 0.2682, 0.7476], ["O", 0.6086, 0.8883, 0.9179], ["O", 0.5303, 0.3416, 0.9142], ["Al", 0.7612, 0.1483, 0.8269], ["O", 0.3755, 0.0755, 0.6917], ["O", 0.9087, 0.2194, 0.801], ["O", 0.1853, 0.8489, 0.6473], ["O", 0.0347, 0.5527, 0.9607], ["Al", 0.5938, 0.9479, 0.7735], ["Al", 0.8706, 0.2587, 0.7642], ["Al", 0.9871, 0.3964, 0.8885], ["O", 0.407, 0.2079, 0.861], ["Al", 0.6622, 0.0327, 0.9448], ["O", 0.0035, 0.7449, 0.9112], ["Al", 0.1953, 0.8426, 0.9003], ["Al", 0.444, 0.4391, 0.927], ["O", 0.136, 0.2961, 0.6461], ["Lu", 0.9991, 0.821, 0.6833], ["O", 0.1716, 0.3514, 0.9637], ["O", 0.427, 0.7558, 0.7962], ["O", 0.2816, 0.7451, 0.9098], ["O", 0.3325, 0.1911, 0.6427], ["O", 0.4319, 0.1577, 0.8021]]}, "structure_after_r2scan": {"lattice_angstrom": [[9.228, 5.328, 0.0], [-9.228, 5.328, 0.0], [0.0, 0.0, 45.036]], "sites_fractional": [["Si", 0.9979, 0.4977, 0.61], ["Si", 0.1664, 0.833, 0.6098], ["Si", 0.001, 0.9973, 0.6089], ["Si", 0.1585, 0.3233, 0.6097], ["Si", 0.3293, 0.6626, 0.6086], ["Si", 0.3315, 0.1686, 0.6067], ["Si", 0.4943, 0.4969, 0.6075], ["Si", 0.6635, 0.8342, 0.608], ["Si", 0.4968, 0.9986, 0.6071], ["Si", 0.657, 0.3294, 0.6095], ["Si", 0.8306, 0.6688, 0.6111], ["Si", 0.8256, 0.1634, 0.6079], ["C", 0.1634, 0.6652, 0.5954], ["C", 0.3306, 0.9993, 0.5949], ["C", 0.1631, 0.1634, 0.5936], ["C", 0.3263, 0.4947, 0.5952], ["C", 0.4961, 0.8306, 0.5943], ["C", 0.497, 0.3335, 0.5931], ["C", 0.6638, 0.6665, 0.5955], ["C", 0.8328, 0.9989, 0.5952], ["C", 0.6621, 0.1658, 0.594], ["C", 0.8299, 0.499, 0.5974], ["C", 0.9984, 0.8299, 0.5955], ["C", 0.9953, 0.3305, 0.5956], ["Si", 0.1657, 0.6664, 0.5531], ["Si", 0.3325, 0.9996, 0.5526], ["Si", 0.1659, 0.1663, 0.5523], ["Si", 0.3315, 0.4984, 0.553], ["Si", 0.4992, 0.8325, 0.5525], ["Si", 0.4996, 0.3334, 0.5521], ["Si", 0.6665, 0.6668, 0.553], ["Si", 0.8336, 0.9999, 0.5529], ["Si", 0.6658, 0.1669, 0.5525], ["Si", 0.8329, 0.5001, 0.5539], ["Si", 0.9998, 0.8323, 0.5532], ["Si", 0.9993, 0.3329, 0.5531], ["C", 0.1667, 0.5, 0.5387], ["C", 0.3333, 0.8333, 0.5387], ["C", 0.1667, 1.0, 0.5387], ["C", 0.3333, 0.3333, 0.5387], ["C", 0.5, 0.6667, 0.5387], ["C", 0.5, 0.1667, 0.5387], ["C", 0.6667, 0.5, 0.5387], ["C", 0.8333, 0.8333, 0.5387], ["C", 0.6667, 1.0, 0.5387], ["C", 0.8333, 0.3333, 0.5387], ["C", 0.0, 0.6667, 0.5387], ["C", 0.0, 0.1667, 0.5387], ["Si", 0.1667, 0.5, 0.4967], ["Si", 0.3333, 0.8333, 0.4967], ["Si", 0.1667, 1.0, 0.4967], ["Si", 0.3333, 0.3333, 0.4967], ["Si", 0.5, 0.6667, 0.4967], ["Si", 0.5, 0.1667, 0.4967], ["Si", 0.6667, 0.5, 0.4967], ["Si", 0.8333, 0.8333, 0.4967], ["Si", 0.6667, 1.0, 0.4967], ["Si", 0.8333, 0.3333, 0.4967], ["Si", 0.0, 0.6667, 0.4967], ["Si", 0.0, 0.1667, 0.4967], ["C", 0.1667, 0.6667, 0.4827], ["C", 0.3333, 0.0, 0.4827], ["C", 0.1667, 0.1667, 0.4827], ["C", 0.3333, 0.5, 0.4827], ["C", 0.5, 0.8333, 0.4827], ["C", 0.5, 0.3333, 0.4827], ["C", 0.6667, 0.6667, 0.4827], ["C", 0.8333, 0.0, 0.4827], ["C", 0.6667, 0.1667, 0.4827], ["C", 0.8333, 0.5, 0.4827], ["C", 0.0, 0.8333, 0.4827], ["C", 0.0, 0.3333, 0.4827], ["Si", 0.1667, 0.6667, 0.4408], ["Si", 0.3333, 0.0, 0.4408], ["Si", 0.1667, 0.1667, 0.4408], ["Si", 0.3333, 0.5, 0.4408], ["Si", 0.5, 0.8333, 0.4408], ["Si", 0.5, 0.3333, 0.4408], ["Si", 0.6667, 0.6667, 0.4408], ["Si", 0.8333, 0.0, 0.4408], ["Si", 0.6667, 0.1667, 0.4408], ["Si", 0.8333, 0.5, 0.4408], ["Si", 0.0, 0.8333, 0.4408], ["Si", 0.0, 0.3333, 0.4408], ["C", 1.0, 0.5, 0.4269], ["C", 0.1667, 0.8333, 0.4269], ["C", 0.0, 0.0, 0.4269], ["C", 0.1667, 0.3333, 0.4269], ["C", 0.3333, 0.6667, 0.4269], ["C", 0.3333, 0.1667, 0.4269], ["C", 0.5, 0.5, 0.4269], ["C", 0.6667, 0.8333, 0.4269], ["C", 0.5, 1.0, 0.4269], ["C", 0.6667, 0.3333, 0.4269], ["C", 0.8333, 0.6667, 0.4269], ["C", 0.8333, 0.1667, 0.4269], ["Si", 1.0, 0.5, 0.3849], ["Si", 0.1667, 0.8333, 0.3849], ["Si", 0.0, 0.0, 0.3849], ["Si", 0.1667, 0.3333, 0.3849], ["Si", 0.3333, 0.6667, 0.3849], ["Si", 0.3333, 0.1667, 0.3849], ["Si", 0.5, 0.5, 0.3849], ["Si", 0.6667, 0.8333, 0.3849], ["Si", 0.5, 1.0, 0.3849], ["Si", 0.6667, 0.3333, 0.3849], ["Si", 0.8333, 0.6667, 0.3849], ["Si", 0.8333, 0.1667, 0.3849], ["C", 0.1667, 0.6667, 0.3709], ["C", 0.3333, 0.0, 0.3709], ["C", 0.1667, 0.1667, 0.3709], ["C", 0.3333, 0.5, 0.3709], ["C", 0.5, 0.8333, 0.3709], ["C", 0.5, 0.3333, 0.3709], ["C", 0.6667, 0.6667, 0.3709], ["C", 0.8333, 0.0, 0.3709], ["C", 0.6667, 0.1667, 0.3709], ["C", 0.8333, 0.5, 0.3709], ["C", 0.0, 0.8333, 0.3709], ["C", 0.0, 0.3333, 0.3709], ["H", 0.1667, 0.6667, 0.3471], ["H", 0.3333, 0.0, 0.3471], ["H", 0.1667, 0.1667, 0.3471], ["H", 0.3333, 0.5, 0.3471], ["H", 0.5, 0.8333, 0.3471], ["H", 0.5, 0.3333, 0.3471], ["H", 0.6667, 0.6667, 0.3471], ["H", 0.8333, 0.0, 0.3471], ["H", 0.6667, 0.1667, 0.3471], ["H", 0.8333, 0.5, 0.3471], ["H", 0.0, 0.8333, 0.3471], ["H", 0.0, 0.3333, 0.3471], ["Si", 0.0048, 0.5072, 0.9999], ["Si", 0.1713, 0.8357, 0.0002], ["Si", 0.0062, 0.0016, 0.9986], ["Si", 0.1677, 0.3334, 0.9994], ["Si", 0.3408, 0.6698, 0.0015], ["Si", 0.337, 0.1696, 0.0002], ["Si", 0.5035, 0.5041, 0.9991], ["Si", 0.6708, 0.8367, 0.0022], ["Si", 0.5022, 0.0016, 0.0006], ["Si", 0.6718, 0.3334, 0.9986], ["Si", 0.8342, 0.6659, 0.999], ["Si", 0.8331, 0.1653, 0.9986], ["C", 0.1725, 0.6693, 0.0137], ["C", 0.336, 0.0022, 0.0143], ["C", 0.1693, 0.1692, 0.014], ["C", 0.3357, 0.5003, 0.0135], ["C", 0.5028, 0.8351, 0.0152], ["C", 0.5052, 0.3376, 0.0123], ["C", 0.6692, 0.6677, 0.0136], ["C", 0.8396, 0.0027, 0.0135], ["C", 0.6694, 0.1682, 0.014], ["C", 0.8366, 0.5011, 0.0134], ["C", 0.0016, 0.8327, 0.0133], ["C", 0.0007, 0.336, 0.012], ["Si", 0.1677, 0.6672, 0.056], ["Si", 0.3336, 0.0004, 0.0559], ["Si", 0.1667, 0.1669, 0.0556], ["Si", 0.3338, 0.4996, 0.0558], ["Si", 0.5001, 0.8336, 0.0565], ["Si", 0.5009, 0.3342, 0.0552], ["Si", 0.6671, 0.6664, 0.0558], ["Si", 0.835, 0.0008, 0.0556], ["Si", 0.6672, 0.1671, 0.0556], ["Si", 0.8339, 0.4998, 0.0556], ["Si", 1.0, 0.8333, 0.0554], ["Si", 0.9993, 0.3335, 0.0552], ["C", 0.1667, 0.5, 0.0698], ["C", 0.3333, 0.8333, 0.0698], ["C", 0.1667, 1.0, 0.0698], ["C", 0.3333, 0.3333, 0.0698], ["C", 0.5, 0.6667, 0.0698], ["C", 0.5, 0.1667, 0.0698], ["C", 0.6667, 0.5, 0.0698], ["C", 0.8333, 0.8333, 0.0698], ["C", 0.6667, 1.0, 0.0698], ["C", 0.8333, 0.3333, 0.0698], ["C", 0.0, 0.6667, 0.0698], ["C", 0.0, 0.1667, 0.0698], ["Si", 0.1667, 0.5, 0.1118], ["Si", 0.3333, 0.8333, 0.1118], ["Si", 0.1667, 1.0, 0.1118], ["Si", 0.3333, 0.3333, 0.1118], ["Si", 0.5, 0.6667, 0.1118], ["Si", 0.5, 0.1667, 0.1118], ["Si", 0.6667, 0.5, 0.1118], ["Si", 0.8333, 0.8333, 0.1118], ["Si", 0.6667, 1.0, 0.1118], ["Si", 0.8333, 0.3333, 0.1118], ["Si", 0.0, 0.6667, 0.1118], ["Si", 0.0, 0.1667, 0.1118], ["C", 0.1667, 0.6667, 0.1258], ["C", 0.3333, 0.0, 0.1258], ["C", 0.1667, 0.1667, 0.1258], ["C", 0.3333, 0.5, 0.1258], ["C", 0.5, 0.8333, 0.1258], ["C", 0.5, 0.3333, 0.1258], ["C", 0.6667, 0.6667, 0.1258], ["C", 0.8333, 0.0, 0.1258], ["C", 0.6667, 0.1667, 0.1258], ["C", 0.8333, 0.5, 0.1258], ["C", 0.0, 0.8333, 0.1258], ["C", 0.0, 0.3333, 0.1258], ["Si", 0.1667, 0.6667, 0.1677], ["Si", 0.3333, 0.0, 0.1677], ["Si", 0.1667, 0.1667, 0.1677], ["Si", 0.3333, 0.5, 0.1677], ["Si", 0.5, 0.8333, 0.1677], ["Si", 0.5, 0.3333, 0.1677], ["Si", 0.6667, 0.6667, 0.1677], ["Si", 0.8333, 0.0, 0.1677], ["Si", 0.6667, 0.1667, 0.1677], ["Si", 0.8333, 0.5, 0.1677], ["Si", 0.0, 0.8333, 0.1677], ["Si", 0.0, 0.3333, 0.1677], ["C", 1.0, 0.5, 0.1816], ["C", 0.1667, 0.8333, 0.1816], ["C", 0.0, 0.0, 0.1816], ["C", 0.1667, 0.3333, 0.1816], ["C", 0.3333, 0.6667, 0.1816], ["C", 0.3333, 0.1667, 0.1816], ["C", 0.5, 0.5, 0.1816], ["C", 0.6667, 0.8333, 0.1816], ["C", 0.5, 1.0, 0.1816], ["C", 0.6667, 0.3333, 0.1816], ["C", 0.8333, 0.6667, 0.1816], ["C", 0.8333, 0.1667, 0.1816], ["Si", 1.0, 0.5, 0.2236], ["Si", 0.1667, 0.8333, 0.2236], ["Si", 0.0, 0.0, 0.2236], ["Si", 0.1667, 0.3333, 0.2236], ["Si", 0.3333, 0.6667, 0.2236], ["Si", 0.3333, 0.1667, 0.2236], ["Si", 0.5, 0.5, 0.2236], ["Si", 0.6667, 0.8333, 0.2236], ["Si", 0.5, 1.0, 0.2236], ["Si", 0.6667, 0.3333, 0.2236], ["Si", 0.8333, 0.6667, 0.2236], ["Si", 0.8333, 0.1667, 0.2236], ["C", 0.1667, 0.6667, 0.2376], ["C", 0.3333, 0.0, 0.2376], ["C", 0.1667, 0.1667, 0.2376], ["C", 0.3333, 0.5, 0.2376], ["C", 0.5, 0.8333, 0.2376], ["C", 0.5, 0.3333, 0.2376], ["C", 0.6667, 0.6667, 0.2376], ["C", 0.8333, 0.0, 0.2376], ["C", 0.6667, 0.1667, 0.2376], ["C", 0.8333, 0.5, 0.2376], ["C", 0.0, 0.8333, 0.2376], ["C", 0.0, 0.3333, 0.2376], ["H", 0.1667, 0.6667, 0.2614], ["H", 0.3333, 0.0, 0.2614], ["H", 0.1667, 0.1667, 0.2614], ["H", 0.3333, 0.5, 0.2614], ["H", 0.5, 0.8333, 0.2614], ["H", 0.5, 0.3333, 0.2614], ["H", 0.6667, 0.6667, 0.2614], ["H", 0.8333, 0.0, 0.2614], ["H", 0.6667, 0.1667, 0.2614], ["H", 0.8333, 0.5, 0.2614], ["H", 0.0, 0.8333, 0.2614], ["H", 0.0, 0.3333, 0.2614], ["O", 0.1941, 0.4162, 0.8], ["O", 0.012, 0.4938, 0.6471], ["Al", 0.9553, 0.0968, 0.8702], ["O", 0.4447, 0.589, 0.9121], ["O", 0.4292, 0.8856, 0.749], ["Lu", 0.5485, 0.0941, 0.721], ["Al", 0.0577, 0.5874, 0.7362], ["O", 0.005, 0.4552, 0.8562], ["O", 0.3344, 0.2895, 0.6915], ["O", 0.623, 0.4774, 0.6908], ["Al", 0.6577, 0.287, 0.9252], ["O", 0.936, 0.1253, 0.7489], ["O", 0.6223, 0.6941, 0.835], ["O", 0.1149, 0.7839, 0.8638], ["Al", 0.6548, 0.9897, 0.6649], ["Al", 0.3723, 0.6646, 0.8845], ["Al", 0.0107, 0.6195, 0.8422], ["Al", 0.7475, 0.4526, 0.7128], ["O", 0.8197, 0.1478, 0.9625], ["O", 0.3886, 0.123, 0.7451], ["O", 0.3236, 0.6594, 0.6449], ["O", 0.5033, 0.5258, 0.9616], ["O", 0.5061, 0.9055, 0.6925], ["O", 0.3303, 0.1608, 0.9642], ["O", 0.7856, 0.059, 0.6957], ["O", 0.4428, 0.52, 0.7644], ["Al", 0.1854, 0.0022, 0.9495], ["O", 0.8466, 0.6316, 0.8508], ["Al", 0.5164, 0.2362, 0.8335], ["O", 0.7976, 0.6836, 0.7883], ["O", 0.7223, 0.2842, 0.7017], ["O", 0.6811, 0.8666, 0.7516], ["Lu", 0.9051, 0.2939, 0.6816], ["O", 0.0849, 0.754, 0.7521], ["Al", 0.493, 0.3422, 0.6645], ["O", 0.0244, 0.9997, 0.645], ["Lu", 0.6291, 0.6682, 0.6749], ["O", 0.6865, 0.3376, 0.9626], ["O", 0.6593, 0.845, 0.6451], ["Lu", 0.2887, 0.4286, 0.7216], ["O", 0.127, 0.4386, 0.6948], ["Al", 0.9872, 0.761, 0.784], ["O", 0.4695, 0.643, 0.709], ["Al", 0.7038, 0.5999, 0.8233], ["Al", 0.195, 0.6167, 0.941], ["Al", 0.5248, 0.7138, 0.9424], ["O", 0.0592, 0.6801, 0.807], ["O", 0.6576, 0.2069, 0.8423], ["O", 0.1213, 0.4656, 0.9171], ["O", 0.6725, 0.1188, 0.7606], ["Al", 0.3472, 0.1869, 0.8966], ["O", 0.8374, 0.4253, 0.9129], ["O", 0.7984, 0.15, 0.6442], ["Lu", 0.2855, 0.9479, 0.7773], ["Al", 0.2753, 0.1319, 0.7167], ["O", 0.8248, 0.6485, 0.963], ["O", 0.9435, 0.4066, 0.7474], ["O", 0.3502, 0.6713, 0.9634], ["Al", 0.3183, 0.5708, 0.7802], ["O", 0.6417, 0.1225, 0.9121], ["O", 0.9712, 0.2186, 0.9004], ["O", 0.5846, 0.4134, 0.8165], ["O", 0.4978, 0.9896, 0.6439], ["Al", 0.8226, 0.9735, 0.7253], ["Lu", 0.0786, 0.1621, 0.787], ["Al", 0.9012, 0.5803, 0.9388], ["Al", 0.1438, 0.4034, 0.8379], ["O", 0.239, 0.7309, 0.6945], ["O", 0.51, 0.9974, 0.9649], ["O", 0.4861, 0.832, 0.8645], ["O", 0.2444, 0.599, 0.7453], ["O", 0.8306, 0.6918, 0.6476], ["O", 0.6377, 0.9612, 0.8105], ["Lu", 0.4699, 0.3216, 0.7732], ["Al", 0.1709, 0.1573, 0.6638], ["O", 0.6259, 0.3175, 0.6448], ["O", 0.9333, 0.5897, 0.7064], ["O", 0.7761, 0.055, 0.8613], ["O", 0.6588, 0.4463, 0.7467], ["O", 0.0308, 0.0044, 0.9625], ["Lu", 0.6621, 0.6555, 0.7492], ["Al", 0.946, 0.7782, 0.876], ["O", 0.8087, 0.8048, 0.709], ["O", 0.1044, 0.0423, 0.6979], ["O", 0.2853, 0.541, 0.8574], ["O", 0.0844, 0.9565, 0.7869], ["Al", 0.1753, 0.5801, 0.669], ["O", 0.1782, 0.8426, 0.9635], ["Al", 0.1153, 0.2982, 0.9267], ["O", 0.4933, 0.4911, 0.644], ["Al", 0.388, 0.753, 0.7194], ["O", 0.9546, 0.9399, 0.8789], ["O", 0.2449, 0.0058, 0.912], ["O", 0.6595, 0.8404, 0.9661], ["Al", 0.6232, 0.984, 0.8853], ["O", 0.0754, 0.2156, 0.8435], ["O", 0.2641, 0.2838, 0.913], ["Al", 0.3461, 0.9017, 0.6711], ["Al", 0.5364, 0.7895, 0.8286], ["O", 0.2422, 0.2429, 0.75], ["O", 0.6022, 0.874, 0.9173], ["O", 0.5167, 0.3241, 0.9151], ["Al", 0.7509, 0.1313, 0.8268], ["O", 0.354, 0.0423, 0.693], ["O", 0.8954, 0.2164, 0.8014], ["O", 0.1802, 0.8382, 0.6471], ["O", 0.0258, 0.5478, 0.9621], ["Al", 0.5839, 0.9284, 0.7728], ["Al", 0.8609, 0.2365, 0.7636], ["Al", 0.9631, 0.3857, 0.8935], ["O", 0.3908, 0.189, 0.8613], ["Al", 0.6587, 0.0158, 0.9449], ["O", 0.9945, 0.7229, 0.9123], ["Al", 0.1845, 0.8257, 0.8996], ["Al", 0.4339, 0.4253, 0.928], ["O", 0.1403, 0.2924, 0.6458], ["Lu", 0.9936, 0.8116, 0.6818], ["O", 0.1674, 0.3393, 0.9633], ["O", 0.4209, 0.7384, 0.7971], ["O", 0.2778, 0.7354, 0.9095], ["O", 0.3323, 0.1866, 0.6431], ["O", 0.4144, 0.1345, 0.8024]]}, "definitions": "The barrier for holes is the channel's valence edge less the insulator's, and that for electrons is the insulator's conduction edge less the channel's. By our own rule, the glass's valence edge passes over one filled level for every 20 anions, which in oxides usually puts it 0.2 to 0.7 eV under the highest, and with nitrogen can put it further. Its conduction edge passes over up to as many empty levels that are spread over fewer than ten atoms.", "run_times": ["r²SCAN and HSE06 on the channel's crystal (8 atoms): 8 s on 16 vCPUs (Intel Xeon).", "melt, quench and vibrations of the glass with PET-MAD, 6 runs (115 atoms): 2,633 to 2,758 s each on 4 vCPUs (AMD EPYC).", "r²SCAN relaxation of the glass in the DFT code, 6 runs (115 atoms): 88 to 269 s each on 16 vCPUs (AMD EPYC).", "levels of the glass in the DFT code, once with HSE06 and twice with dielectric-dependent PBE0, 6 runs (115 atoms): 212 to 676 s each on 16 vCPUs (AMD EPYC, Intel Xeon).", "melt and quench of the insulator on the channel with PET-MAD, 10 runs (290 atoms): 1,516 to 2,910 s each on 16 vCPUs (AMD EPYC).", "r²SCAN relaxation of the stack in the DFT code, 10 runs (386 atoms): 184 to 541 s each on 16 vCPUs (Intel Xeon)."]}